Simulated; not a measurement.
{"formula": "ZnSc2VO6", "space_group": "P1", "property": "infrared spectrum", "method": {"name": "r²SCAN+U (U = 1 eV on V), from the harmonic vibrations at Γ and the Born charges, with those charges from Berry phases, and with the electronic permittivity in HSE06", "program": "dft", "known_error": "In our tests of r²SCAN on 200 measured infrared and Raman lines of 41 crystals, half of the frequencies were within 1.6% and nine in ten within 7%, soft ones worst, but no intensity was compared with a measurement; none of those tests was on a magnet."}, "notes": ["In our tests HSE06's electronic permittivity was 5% below the measured one in MnO, and 7 to 25% below PBEsol+U's in four oxides.", "By symmetry, the optical modes are 27A, seen in both Raman and infrared spectra.", "Only a few kinds of bond are examined in naming a mode's motion, so it may also stretch others.", "The lines are at their harmonic, transverse frequencies. Stability away from Γ wasn't calculated. Intensities are areas, averaged over directions and for a mole of the formula as it's written. A relative one has the largest as 100. Only the main shares of the kinetic energy are given.", "The remaining notes are on the crystal's structure and ground state.", "r²SCAN+U can choose the wrong magnetic order, or give one to a crystal that really has none.", "A U can give moments to a compound with one d electron that really has none, as it does the metal SrVO₃, and VO₂, whose ions really pair."], "structure": {"cell": {"a": 5.155, "b": 5.199, "c": 5.548, "alpha": 91.34, "beta": 117.37, "gamma": 119.05}, "sites": [["Zn", "1a", 0, 0, 0], ["Sc", "1a", 0.4538, 0.2141, 0.6668], ["Sc", "1a", 0.467, 0.7329, 0.1753], ["V", "1a", 0.0479, 0.5213, 0.5556], ["O", "1a", 0.2429, 0.7928, 0.3738], ["O", "1a", 0.2501, 0.9145, 0.8585], ["O", "1a", 0.5307, 0.6151, 0.8437], ["O", "1a", 0.6171, 0.4392, 0.3787], ["O", "1a", 0.9596, 0.3259, 0.8484], ["O", "1a", 0.9642, 0.1485, 0.358]], "relaxed_in": "r²SCAN+U (U = 1 eV on V)", "starting_structure": "a calculated one from the Alexandria database"}, "values": {"infrared_active_lines": 27, "strongest_line_cm-1": 334, "its_intensity_km_per_mol": 1383, "total_intensity_km_per_mol": 11602, "highest_polar_longitudinal_frequency_cm-1": 821, "lines": [{"frequency_cm-1": 111, "symmetry": "A", "relative_intensity": 14, "raman_active": true, "kinetic_energy": "Zn 69%, O 19%"}, {"frequency_cm-1": 164, "symmetry": "A", "relative_intensity": 20, "raman_active": true, "kinetic_energy": "O 51%, Zn 40%"}, {"frequency_cm-1": 193, "symmetry": "A", "relative_intensity": 7, "raman_active": true, "kinetic_energy": "Zn 55%, O 24%"}, {"frequency_cm-1": 221, "symmetry": "A", "relative_intensity": 6, "raman_active": true, "kinetic_energy": "Sc 61%, V 24%"}, {"frequency_cm-1": 233, "symmetry": "A", "relative_intensity": 13, "raman_active": true, "kinetic_energy": "Sc 34%, Zn 26%, V 21%"}, {"frequency_cm-1": 248, "symmetry": "A", "relative_intensity": 3, "raman_active": true, "kinetic_energy": "Sc 61%, V 24%"}, {"frequency_cm-1": 265, "symmetry": "A", "relative_intensity": 59, "raman_active": true, "kinetic_energy": "Sc 52%, O 41%"}, {"frequency_cm-1": 270, "symmetry": "A", "relative_intensity": 17, "raman_active": true, "kinetic_energy": "Sc 48%, O 43%"}, {"frequency_cm-1": 286, "symmetry": "A", "relative_intensity": 51, "raman_active": true, "kinetic_energy": "O 62%, Sc 33%"}, {"frequency_cm-1": 310, "symmetry": "A", "relative_intensity": 24, "raman_active": true, "kinetic_energy": "O 58%, Sc 36%"}, {"frequency_cm-1": 334, "symmetry": "A", "relative_intensity": 100, "raman_active": true, "kinetic_energy": "O 85%"}, {"frequency_cm-1": 351, "symmetry": "A", "relative_intensity": 3, "raman_active": true, "kinetic_energy": "O 48%, Sc 37%"}, {"frequency_cm-1": 361, "symmetry": "A", "relative_intensity": 49, "raman_active": true, "kinetic_energy": "O 62%, Sc 23%"}, {"frequency_cm-1": 381, "symmetry": "A", "relative_intensity": 40, "raman_active": true, "kinetic_energy": "O 93%"}, {"frequency_cm-1": 393, "symmetry": "A", "relative_intensity": 42, "raman_active": true, "kinetic_energy": "O 66%, V 18%, Sc 15%"}, {"frequency_cm-1": 415, "symmetry": "A", "relative_intensity": 65, "raman_active": true, "kinetic_energy": "O 55%, V 26%, Sc 18%"}, {"frequency_cm-1": 420, "symmetry": "A", "relative_intensity": 73, "raman_active": true, "kinetic_energy": "O 74%, V 17%"}, {"frequency_cm-1": 434, "symmetry": "A", "relative_intensity": 33, "raman_active": true, "kinetic_energy": "O 77%"}, {"frequency_cm-1": 446, "symmetry": "A", "relative_intensity": 45, "raman_active": true, "kinetic_energy": "O 73%"}, {"frequency_cm-1": 461, "symmetry": "A", "relative_intensity": 27, "raman_active": true, "kinetic_energy": "O 86%"}, {"frequency_cm-1": 496, "symmetry": "A", "relative_intensity": 15, "raman_active": true, "kinetic_energy": "O 94%", "motion": "stretches V–O"}, {"frequency_cm-1": 525, "symmetry": "A", "relative_intensity": 47, "raman_active": true, "kinetic_energy": "O 92%"}, {"frequency_cm-1": 551, "symmetry": "A", "relative_intensity": 24, "raman_active": true, "kinetic_energy": "O 91%"}, {"frequency_cm-1": 569, "symmetry": "A", "relative_intensity": 17, "raman_active": true, "kinetic_energy": "O 93%"}, {"frequency_cm-1": 584, "symmetry": "A", "relative_intensity": 10, "raman_active": true, "kinetic_energy": "O 93%", "motion": "stretches V–O"}, {"frequency_cm-1": 631, "symmetry": "A", "relative_intensity": 13, "raman_active": true, "kinetic_energy": "O 97%"}, {"frequency_cm-1": 705, "symmetry": "A", "relative_intensity": 23, "raman_active": true, "kinetic_energy": "O 94%", "motion": "stretches V–O"}]}, "ground_state": {"method": "r²SCAN+U", "program": "dft", "energy_above_hull_meV_per_atom": 45, "magnetic_order": "ferromagnetic"}, "notes_on_the_results": {"notes": ["The Born charges, as means over directions and each element's atoms, are 2.49 for Zn, 4.03 for Sc, 4.69 for V and −2.54 for O. A line's dipole needn't follow from the mean Born charges, since their principal values run from 2.88 to 4.65 for Sc and from −4.26 to −1.31 for O."]}, "run_times": {"this_property": ["r²SCAN+U finite-difference Γ-point phonons with their ground state (10 atoms, 6×6×6 k-mesh, spin-polarised): 15 min on 16 vCPUs (Intel Xeon).", "r²SCAN+U single point with Berry-phase polarisation, 61 runs (10 atoms, 7×7×7 k-mesh, spin-polarised): 15 to 64 s each on 16 vCPUs, summing to 30 min.", "HSE06 single point (10 atoms, 80 k-points, spin-polarised): 2.0 min on 16 vCPUs (AMD EPYC).", "HSE06 DFPT permittivity and Born charges with their ground state (10 atoms, 80 k-points, further k-points of its own for the field's response, spin-polarised): 4.8 min on 16 vCPUs (AMD EPYC).", "Together these used 14 vCPU-hours."]}}